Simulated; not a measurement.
{"formula": "Rh8SnGe2", "space_group": "Immm", "property": "electric field gradients and quadrupole couplings", "method": {"name": "r²SCAN", "program": "dft", "known_error": "In our tests on 74 crystals, 83 quadrupole couplings of various elements lay typically 10% from the measured ones, and within 25% four times in five, though small ones can be far off."}, "notes": ["The gradients are for atoms at rest. Vzz is the tensor's principal value of largest size. A coupling is the size of eQVzz/h, for the isotope's tabulated quadrupole moment Q (Stone, IAEA, INDC(NDS)-0833, 2021). A site's number counts its element's sites in the structure's order.", "Spin–orbit coupling is left out, which can move the gradients at and beside Sn. In our tests it moved some heavy elements' by next to nothing, and Bi's in Bi₂Se₃ by over half."], "caution": "Some of these results are doubtful; see the notes after them.", "structure": {"cell": {"a": 4.02, "b": 6.647, "c": 12.116}, "sites": [["Rh", "4g", 0, 0.3008, 0], ["Rh", "4i", 0, 0, 0.1485], ["Rh", "8l", 0, 0.221, 0.3334], ["Sn", "2b", 0, 0.5, 0.5], ["Ge", "4j", 0.5, 0, 0.3144]], "relaxed_in": "r²SCAN", "starting_structure": "a calculated one from the Alexandria database"}, "values": {"sites": {"Rh1": {"Vzz_1e21_V_per_m2": 2.88, "asymmetry": 0.67}, "Rh2": {"Vzz_1e21_V_per_m2": -4.06, "asymmetry": 0.45}, "Rh3": {"Vzz_1e21_V_per_m2": -2.6, "asymmetry": 0.45}, "Sn": {"Vzz_1e21_V_per_m2": 2.95, "asymmetry": 0.81}, "Ge": {"Vzz_1e21_V_per_m2": -4.19, "asymmetry": 0.78, "Vzz_axis": "along a", "isotope": "73Ge", "quadrupole_coupling_size_MHz": 19.9, "highest_NQR_line_MHz": 3.14}}}, "ground_state": {"method": "r²SCAN", "program": "dft", "energy_above_hull_meV_per_atom": 89, "magnetic_order": "none"}, "notes_on_the_results": {"notes": ["By Löwdin's projections, Ge's p orbital along the axis of Vzz holds 0.98 electrons, and the two across it 0.94 each on average. These counts move charge from anions to cations, so they compare only between sites with like neighbours, and to about 0.03 electron. In our tests an imbalance of under 0.2 electron followed the gradient poorly.", "At Rh1, Rh2, Rh3 and Sn, a coarser mesh of k-points may change the gradient by up to a quarter, or by 0.04 × 10²¹ V/m² where it is small.", "Where the asymmetry is near 1, Vzz's sign and axis say little."]}, "run_times": {"this_property": ["r²SCAN single point with electric field gradients (11 atoms, 1,152 k-points): 20 s on 16 vCPUs (Intel Xeon).", "r²SCAN single point with electric field gradients (11 atoms, 540 k-points): 51 s on 4 vCPUs (Intel Xeon).", "r²SCAN single point (11 atoms, 540 k-points): 58 s on 4 vCPUs (Intel Xeon).", "Together these used 13 vCPU-minutes."]}}